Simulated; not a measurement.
{"formula": "Sr3AlGe3", "space_group": "C2/m", "property": "Bader charges", "method": {"name": "r²SCAN, with Bader's analysis of the density", "program": "our DFT code", "known_error": "In our tests on over 100 crystals, our DFT code's and VASP's mean charges of an element differed by 0.01 e in the median, and by about 0.3 e at most, in perchlorates, where our DFT code's match a calculation with all the electrons."}, "notes": ["Sites are numbered by element in the order of the structure's list, and are given only where an element's atoms differ by 0.05 e or more.", "A Bader charge is not an oxidation state: in a salt it's usually smaller, and in an alloy it also counts how the atoms share the space.", "Our own script averages the atoms' charges, and gives any maximum of the density on a bond between two like atoms of a non-metal or metalloid to those atoms.", "Electrons between the atoms, as in an electride, count as an atom's unless the density has a maximum there."], "structure": {"cell": {"a": 11.837, "b": 4.652, "c": 14.623, "beta": 110.03}, "sites": [["Sr", "4i", 0.0188, 0, 0.3844], ["Sr", "4i", 0.1027, 0, 0.9223], ["Sr", "4i", 0.2325, 0, 0.2261], ["Al", "4i", 0.2787, 0, 0.603], ["Ge", "4i", 0.3327, 0, 0.4473], ["Ge", "4i", 0.3999, 0, 0.9239], ["Ge", "4i", 0.4686, 0, 0.77]], "relaxed_in": "r²SCAN", "starting_structure": "a calculated one from the Alexandria database"}, "values": {"mean_charges_e": {"Sr": 1.31, "Al": 1.11, "Ge": -1.68}, "charges_of_unlike_sites_e": {"Ge1": -2.03, "Ge2": -1.3, "Ge3": -1.71}, "mean_basin_volumes_Å3": {"Sr": 21.3, "Al": 14.7, "Ge": 36.9}}, "ground_state": {"method": "r²SCAN", "program": "our DFT code", "energy_above_hull_meV_per_atom": 26, "magnetic_order": "none"}, "run_times": {"this_property": ["Our DFT code, r²SCAN single point with Bader charges (14 atoms, 288 k-points): 14 s on 16 vCPUs (AMD EPYC)."]}}